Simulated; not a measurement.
{"formula": "Mn2Sb2O7", "space_group": "P3_121", "property": "magnetic ordering temperature, exchange couplings and magnons", "method": {"name": "r²SCAN+U (U = 1.7 eV on Mn) fit to collinear orders' energies, with a classical Monte Carlo", "program": "The DFT code and UppASD 6.0.2", "known_error": "On oxides and fluorides with a U it was mostly too low, and came within a quarter of the measured ordering temperature for 7 of 9 in our first test but only 1 of 11 in a second, where it gave 0.1 to 2 times the measured one, and it was far too high for a ferromagnetic iodide."}, "notes": ["These values belong to the calculated collinear order, which may well not be the real one, and another order would have others.", "The couplings are from the energies of collinear orders, with the relaxed crystal held. 22 runs were made, in cells of up to 132 atoms. The k-meshes have 15 to 36 points.", "The model leaves out anisotropy, which can hold a collinear order against a small gain.", "The Curie–Weiss temperature is much rougher than an ordering temperature, and can have the wrong sign where couplings compete.", "A coupling's neighbours are the number of such pairs that an atom of its first site has, on average.", "With the same couplings, quantum spins S would have mean-field and Curie–Weiss temperatures (S + 1)/S times as large as these classical ones.", "With a U the couplings and magnons may still be too strong. Classical spins order too low, which can hide that in the temperature.", "An element's sites are numbered as they come in the structure.", "The values leave out spin–orbit coupling.", "The remaining notes are on the crystal's structure and ground state.", "In our tests on oxides of divalent Mn or Ni, the gap in r²SCAN with a U was mostly too narrow, by up to 1.8 eV.", "r²SCAN+U can choose the wrong magnetic order, or give one to a crystal that really has none."], "caution": "Some of these results are doubtful; see the notes after them.", "structure": {"cell": {"a": 7.237, "c": 17.362}, "sites": [["Mn", "3a", 0.132, 0, "1/3"], ["Mn", "3b", 0.1816, 0, "5/6"], ["Mn", "6c", 0.1244, 0.4873, 0.3302], ["Sb", "3a", 0.6874, 0, "1/3"], ["Sb", "3b", 0.6664, 0, "5/6"], ["Sb", "6c", 0.1635, 0.5002, 0.8293], ["O", "6c", 0.031, 0.2286, 0.5298], ["O", "6c", 0.0373, 0.1848, 0.0545], ["O", "6c", 0.0558, 0.6126, 0.4645], ["O", "6c", 0.0589, 0.6896, 0.0535], ["O", "6c", 0.1529, 0.5605, 0.72], ["O", "6c", 0.1751, 0.435, 0.9374], ["O", "6c", 0.1974, 0.5544, 0.1905]], "relaxed_in": "r²SCAN+U (U = 1.7 eV on Mn)", "starting_structure": "a measured one from the Crystallography Open Database"}, "values": {"curie_temperature_K": null, "mean_field_temperature_K": null, "curie_weiss_temperature_K": -34, "model_keeps_the_order": false, "magnon_bandwidth_meV": null, "mean_spins_with_what_they_induce_μB": {"Mn1": 5.0, "Mn2": 5.0, "Mn3": 5.0}, "chief_couplings": [{"pair": "Mn2–Mn3", "distance_Å": 3.43, "neighbours": 2, "spins": "half opposed", "J_meV": -0.93}, {"pair": "Mn2–Mn3", "distance_Å": 4.96, "neighbours": 2, "spins": "half opposed", "J_meV": -0.94}, {"pair": "Mn2–Mn3", "distance_Å": 5.13, "neighbours": 2, "spins": "half opposed", "J_meV": -0.36}, {"pair": "Mn1–Mn2", "distance_Å": 3.5, "neighbours": 2, "spins": "opposed", "J_meV": -3.93}, {"pair": "Mn1–Mn3", "distance_Å": 3.55, "neighbours": 2, "spins": "half opposed", "J_meV": 0.58}, {"pair": "Mn1–Mn3", "distance_Å": 3.68, "neighbours": 2, "spins": "half opposed", "J_meV": -1.61}, {"pair": "Mn3–Mn3", "distance_Å": 3.62, "neighbours": 2, "spins": "opposed", "J_meV": -1.2}, {"pair": "Mn2–Mn2", "distance_Å": 6.22, "neighbours": 2, "spins": "parallel", "J_meV": -0.65}]}, "measured": ["Measured on Mn2Sb2O7 (Fd-3m): Curie-Weiss temperature -49 K (by magnetometry, on a powder).", "Measured on Mn2Sb2O7 (pyrochlore, Fd-3m): Curie-Weiss temperature -33 K."], "ground_state": {"method": "r²SCAN+U", "program": "dft", "energy_above_hull_meV_per_atom": 21, "magnetic_order": "ferrimagnetic", "kind_of_order_is_decided_in_this_method": false}, "notes_on_the_results": {"notes": ["They are fitted to E = −Σ J e·e over pairs of unit vectors, so a positive J favours parallel spins. There are 16 couplings, out to 6.3 Å, which take in those of longer bonds. Of the couplings, 8 are too small to tell from none, and taken as none. The fit misses the energies by 0.13 meV per spin, where those energies span 7.6 meV per spin. With only 7 of the couplings it misses by 0.17, so the others may be standing in for something else, and the results are rough. One of the orders lies 0.61 meV per spin below the calculated order.", "All of one atom's couplings add up to: Mn1 +7.85, Mn2 +6.55, Mn3 +2.40 meV. In such a sum each counts as positive where it favours this order. In the model, parallel spins lie 6.8 meV per spin above this order, with the structure held.", "Cooled in UppASD, the model ends in a spiral or canted state, 1.1 meV per spin below this order. That gain is 30.7% of the cooled state's energy. In that state the Mn2–Mn3 pairs at 3.43 Å that are parallel in this order have a mean cosine of −0.88, and the Mn1–Mn3 pairs at 3.68 Å that are parallel in this order have a mean cosine of −0.85.", "In a classical Monte Carlo (UppASD) the cooled state orders at 9.1 K, against 31 K in mean field. Since that state isn't the collinear order that was calculated, neither of its temperatures is given as a value. Many other orders have almost the same energy, and the order in which the simulated sample began may only be frozen in, so the Monte Carlo's figure is an upper bound.", "The remaining notes are on the crystal's structure and ground state.", "The magnetic order is undecided, since the lowest states are too close to rank with confidence.", "The gap depends on the order: in r²SCAN+U and on the same k-points, another state, with a net moment of 5.0 μB per formula unit, has a gap that is 0.08 eV narrower."]}, "run_times": {"this_property": ["r²SCAN+U single point, 22 runs (spin-polarised): from 32 s (66 atoms, 36 k-points) to 3.8 min (132 atoms, 18 k-points) on 16 vCPUs (AMD EPYC), summing to 45 min.", "UppASD, classical Heisenberg Monte Carlo temperature scan with the model's ground state (12 spins and 45 couplings per cell, supercells of some thousands of spins): 55 s on 16 vCPUs (AMD EPYC).", "Together these used 12 vCPU-hours."]}}